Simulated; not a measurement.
{"formula": "La2Zr2O7", "space_group": "C2/m", "property": "point defect", "of": {"defect": "Mg on La's site"}, "method": {"name": "r²SCAN supercell at one k-point, searched from several starting structures in PBEsol, corrected for its size, and set against HSE06's band edges", "program": "VASP 6.6.1, with our DFT code for the band edges and the permittivity, and pydefect 0.10.1 for the correction", "known_error": "Twenty-four acceptors' levels were 0.26 eV from measured ones on average, and mostly too deep, and localised holes were up to 0.8 eV too deep; formation energies were 0.5 eV off for Schottky and Frenkel pairs, nearly all in halides, and a like calculation of neutral oxygen vacancies was 0.8 eV off."}, "notes": ["Charges from +3 to −1 were calculated, in a supercell of 55 atoms whose images lie 9.9 Å apart. There, at one mean-value k-point, away from Γ, VASP relaxed 17 defect structures with PBEsol, and then, with r²SCAN, the best at each charge that the defect held. A relaxation stops, often at its first step in the second functional, once it is predicted to gain under 4 meV more in the first or 8 meV in the second, and that gain is counted. One that runs out of steps may have up to 50 meV left. The size correction (after Kumagai and Oba) uses a static permittivity of 10.1 to 15.3 by axis.", "The remaining notes are on the crystal's structure and ground state.", "The gap in r²SCAN is typically 20 to 30% too narrow, by our tests."], "caution": "Some of these results are doubtful; see the notes after them.", "values": {"host_band_gap_eV": 5.64, "stable_charges": null, "transition_levels": [{"charges": "+2/+1", "above_valence_band_eV": null, "below_conduction_band_eV": null}, {"charges": "+1/0", "above_valence_band_eV": null, "below_conduction_band_eV": null}, {"charges": "0/-1", "above_valence_band_eV": 1.25, "below_conduction_band_eV": 4.38, "kind": "hole localised at the defect"}], "formation_energy_with_fermi_level_at_valence_band_top_eV": {"+2": 1.56, "+1": null, "0": 2.9, "-1": 4.16}, "formation_energy_with_fermi_level_in_mid_gap_eV": 1.34, "growth_for_these_energies": {"favours_the_defect": "most", "chemical_potentials_from_elements_at_0_K_eV": {"Mg": -4.96, "La": -7.72}, "in_equilibrium_with": ["the phases into which the crystal would decompose, in its place", "O₂ gas at 1000 K and 1 bar", "solid ZrO₂ from the Materials Project", "solid La₄Zr₃O₁₂ (structure by analogy)", "solid La₂MgZrO₆ from Alexandria"]}, "unpaired_electrons": {"+2": 1, "+1": 0, "0": 1, "-1": 0}, "capture_of_a_carrier": {"charge_before": 0, "captures": "electron", "zero_phonon_line_eV": 4.38, "relaxation_energy_eV": 1.36, "mean_phonon_energy_meV": 53, "huang_rhys_factor": 25.7, "classical_barrier_to_nonradiative_capture_eV": 1.69, "emission_peak_if_radiative_eV": 3.03, "emission_width_at_300_K_eV": 0.72}}, "structure": {"cell": {"a": 7.189, "b": 10.04, "c": 5.651, "beta": 100.51}, "sites": [["La", "4g", 0, 0.3072, 0], ["Zr", "4i", 0.2531, 0, 0.4023], ["O", "2c", 0, 0, 0.5], ["O", "4i", 0.4412, 0, 0.7195], ["O", "8j", 0.2327, 0.1642, 0.2057]], "relaxed_in": "r²SCAN", "starting_structure": "a calculated one from the Alexandria database"}, "ground_state": {"method": "r²SCAN", "program": "our DFT code", "energy_above_hull_meV_per_atom": 156, "magnetic_order": "none"}, "notes_on_the_results": {"notes": ["Aligned by the mean electrostatic potential, HSE06's valence-band top lies 0.69 eV below r²SCAN's, and its conduction-band bottom 0.34 eV above r²SCAN's, whose gap is 4.61 eV with the supercell's settings. Unless it is said below, a deep level stays put while those edges move, so its depth changes by that edge's shift.", "The charges' crossing (+2/−1) lies 0.87 eV above the valence-band top. At the level (0/−1) the hole is localised on a single O (one with 1 La and 2 Zr neighbours). Its energy is taken from the orbital that it empties, in the distorted cell with that orbital filled, since r²SCAN would spread it out, and moves with the valence-band top from r²SCAN to HSE06.", "At a charge of −1, it has 6 O at 2.11 to 2.61 Å, where La had 6 O at 2.35 to 2.49 Å. At a charge of +2, with one unpaired electron and 84% of the atoms' spin on two O, it has 5 O at 1.96 to 2.25 Å, where La had 6 O at 2.35 to 2.49 Å (of which 1 O is now 2.89 Å away), and lies 0.8 Å off the site, and one O atom has moved 1.6 Å towards the defect's site, and two O have formed a bond of 1.37 Å. At a charge of +3, with two unpaired electrons and 82% of the atoms' spin on four O, it has 5 O at 1.99 to 2.23 Å, where La had 6 O at 2.35 to 2.49 Å (of which 1 O is now 2.86 Å away), and lies 0.7 Å off the site, and one O atom has moved 1.7 Å off its site, and two O have formed a bond of 1.32 Å. At a charge of 0 the defect has the localised hole. 69% of its orbital is on one O, with 15% on another O nearby. The first O's 2 bonds to Zr, of 2.00 to 2.43 Å, lengthen by between 0.15 and 0.45 Å, and its bond to La, of 2.41 Å, lengthens by 0.24 Å. The O moves 0.47 Å relative to those neighbours.", "These energies put the crystal 99 meV per atom above its competing phases of other formulas, so it is taken as level with them, which narrows the chemical potentials' range or fixes them.", "At a charge of 0 the defect can capture an electron from the conduction-band bottom, which frees 4.38 eV. The atoms then move, by 3.9 amu^½ Å in mass-weighted distance, and give 1.36 eV to phonons, so the emission peaks at 3.03 eV. Of that relaxation, 0.37 eV is the correction for the cell's size, mostly for the ions' polarisation beyond it. The motion and its forces are only those within the cell. By the forces that set off that motion, the phonons' mean energy is 53 meV, and so the Huang–Rhys factor is 26. That makes the band 0.63 eV wide at half its height in the cold, and 0.72 eV at 300 K. The two states' parabolas cross 1.7 eV up, which is the classical barrier to capture without light. Any error in HSE06's gap passes into these energies. Stiff modes rule the phonons' mean energy, so the Huang–Rhys factor is a lower bound. In our tests in GaN, this method's emission peaks were 0.15 to 0.9 eV too low.", "Much of the conduction-band bottom lies on La, whose 4f levels r²SCAN misplaces, so the defect's levels are less sure than usual.", "At a charge of +3 the last hole lies on the host, is repelled by the defect, and is bound by less than the valence-band top moves from r²SCAN to HSE06, so that charge isn't counted. The closed shell at a charge of +1 came out unstable beside a stable open one, from whose structure it wasn't started. So a lower form or spin of it may have been missed, and its energy and levels aren't settled. By this method a hole also traps itself in the perfect crystal, by 0.74 eV, so no more than the rest of its depth binds it to the defect. Whether a charge more positive than +2 is stable isn't known, since that turns on an energy that this method can't give.", "These numbers aren't settled, and are only for information. The charges that came out stable are +3, +2, 0 and −1. With the Fermi level at the valence-band top, the formation energy came out at 1.36 eV at a charge of +3 and 2.45 eV at +1. Counted from the valence-band top, the runs put the level (+3/+2) at 0.20 eV and the level (+2/0) at 0.67 eV.", "O₂ is taken as no richer than at 1000 K and 1 bar, and all else is at 0 K. With the Fermi level less than 1.48 eV below the conduction-band bottom its energy is below zero, so it would form until it had pushed the Fermi level back. No growth is in equilibrium with so unstable a crystal. Its own atoms' chemical potentials are on average 0.10 eV higher than those that are used, and one element's may be many times that, which would shift the formation energies, but not the levels.", "Its structure at a charge of +1 isn't described here, and may differ by bonds that are broken or made. Each charge's spin was chosen at a k-point that splits degenerate levels, and in PBEsol unless another came close there, so a higher one may be the true one. Only the nearest neighbours are listed, so longer bonds may be left out. HSE06 often makes so wide a gap too narrow, by a few tenths of an eV or, in the widest, by over 2 eV, so levels may lie further from one edge or both than is given, and one just inside the true gap may be missed. The edges' error also passes into the formation energies of charged states, and of those with a shallow or localised carrier.", "The remaining notes are on the crystal's structure and ground state.", "The crystal lies 156 meV per atom above another structure of this formula, a measured one (COD 2002248) in space group Fd-3m."]}, "run_times": {"this_property": ["Our DFT code, r²SCAN single point (11 atoms, 48 k-points): 8 s on 4 vCPUs (AMD EPYC).", "Our DFT code, HSE06 single point with band energies (11 atoms, 30 k-points, bands at 3 k-points): 62 s on 16 vCPUs (AMD EPYC).", "Our DFT code, r²SCAN single point with band energies (11 atoms, 80 k-points, bands at 4 k-points): 9 s on 4 vCPUs (AMD EPYC).", "Our DFT code, r²SCAN DFPT Γ-point phonons, permittivity and Born charges with their ground state (11 atoms, 48 k-points, further k-points of its own for the field's response): 24 s on 16 vCPUs (AMD EPYC).", "pydefect, finite-size charge corrections, 26 runs: 1 to 4 s each on 4 vCPUs (AMD EPYC), summing to 60 s.", "Its runs, timed or not, include those on the perfect crystal, and any on an element, but not those behind its hull of competing phases."]}}